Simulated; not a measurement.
{"formula": "K2Pu2ZrSe6", "space_group": "C2/m", "property": "band gap", "method": {"name": "HSE06, without phonons or spin–orbit coupling", "program": "dft", "known_error": "We have no test on such magnets, and in our tests on four magnetic dioxides of actinides HSE06 missed the measured gap by 0.3 eV on average."}, "notes": ["The least direct gap is taken within one spin.", "Spin–orbit coupling, which is left out, splits a partly filled f shell, and may change this gap markedly.", "Coordinates of k are in the reciprocal axes of the conventional cell.", "The remaining notes are on the crystal's structure and ground state.", "A partly filled 5f shell has several states in r²SCAN, and a calculation can end in one that is up to 0.1 eV per atom above the lowest, with another gap and another ranking of the magnetic orders.", "r²SCAN puts the filled 5f levels of plutonium too high and the empty ones too low, so the real gap may be much wider than r²SCAN's.", "r²SCAN+rVV10 can choose the wrong magnetic order, or give one to a crystal that really has none."], "caution": "The crystal's structure or ground state is in some doubt; see the notes after the results.", "values": {"band_gap_eV": 1.4, "gap_type": "indirect", "valence_top_at": "Γ", "conduction_bottom_at": "zone-boundary point k = (0, 1, 0)", "least_direct_gap_eV": 2.07, "least_direct_gap_at": "Γ", "band_gap_with_spin_orbit_eV": null}, "structure": {"cell": {"a": 7.231, "b": 12.281, "c": 8.008, "beta": 107.86}, "sites": [["K", "4g", 0, 0.1714, 0], ["Pu", "4h", 0, 0.3333, 0.5], ["Zr", "2c", 0, 0, 0.5], ["Se", "4i", 0.2415, 0, 0.298], ["Se", "8j", 0.2274, 0.1563, 0.7039]], "relaxed_in": "r²SCAN+rVV10", "starting_structure": "a calculated one from the Alexandria database"}, "ground_state": {"method": "r²SCAN+rVV10", "program": "dft", "energy_above_hull_meV_per_atom": 16, "band_gap_eV": 0.47, "band_gap_with_spin_orbit_eV": 0.43, "magnetic_order": "ferromagnetic", "kind_of_order_is_decided_in_this_method": false}, "notes_on_the_results": {"notes": ["Both edges belong to the majority spin.", "HSE06 with spin–orbit coupling isn't set up here for magnets. The change that the coupling makes in r²SCAN+rVV10 would leave a gap of 1.36 eV, but what it does to this partly filled shell there needn't hold in HSE06.", "The remaining notes are on the crystal's structure and ground state.", "The ground state's moments on plutonium are the spins alone, without the orbital moments that spin–orbit coupling brings. The real moments on plutonium, and their order, may be quite different, or they may vanish.", "The magnetic order is undecided, since the lowest states are too close to rank with confidence."]}, "run_times": {"this_property": ["HSE06 single point with band energies, 2 runs (11 atoms, 3×3×3 k-mesh, bands at 6 k-points, spin-polarised): 6.1 to 11 min each on 16 vCPUs (Intel Xeon).", "PBEsol+U single point, 2 runs (11 atoms, 8 k-points, spin-polarised): 16 to 31 s each on 4 vCPUs (Intel Xeon).", "PBEsol+U search for the lowest filling of the orbitals (11 atoms, 8 k-points, spin-polarised, light settings): 1.9 min on 4 vCPUs (Intel Xeon).", "Together these used 4.7 vCPU-hours."]}}